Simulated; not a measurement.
{"formula": "SnAs2Te4", "space_group": "R-3m", "property": "Bader charges", "method": {"name": "r²SCAN+rVV10, with Bader's analysis of the density", "program": "our DFT code", "known_error": "In our tests on over 100 crystals, our DFT code's and VASP's mean charges of an element differed by 0.01 e in the median, and by about 0.3 e at most, in perchlorates, where our DFT code's match a calculation with all the electrons."}, "notes": ["Sites are numbered by element in the order of the structure's list, and are given only where an element's atoms differ by 0.05 e or more.", "A Bader charge is not an oxidation state: in a salt it's usually smaller, and in an alloy it also counts how the atoms share the space.", "Our own script averages the atoms' charges, and gives any maximum of the density on a bond between two like atoms of a non-metal or metalloid to those atoms.", "The values leave out spin–orbit coupling.", "The remaining notes are on the crystal's structure and ground state.", "The ground state's two gaps alone don't show whether spin–orbit coupling has inverted the bands.", "With spin–orbit coupling a gap in r²SCAN+rVV10 is usually too narrow, unless the bands are inverted, so it needn't be nearer the real one than the gap without."], "caution": "The crystal's structure or ground state is in some doubt; see the notes after the results.", "values": {"mean_charges_e": {"Sn": 0.67, "As": 0.2, "Te": -0.27}, "charges_of_unlike_sites_e": {"Te1": -0.1, "Te2": -0.43}, "mean_basin_volumes_Å3": {"Sn": 24.3, "As": 21.2, "Te": 34.2}}, "structure": {"cell": {"a": 4.167, "c": 40.628}, "sites": [["Sn", "3a", 0, 0, 0], ["As", "6c", 0, 0, 0.4265], ["Te", "6c", 0, 0, 0.1304], ["Te", "6c", 0, 0, 0.2852]], "relaxed_in": "r²SCAN+rVV10", "starting_structure": "a calculated one from the Alexandria database"}, "ground_state": {"method": "r²SCAN+rVV10", "program": "our DFT code", "energy_above_hull_meV_per_atom": 30, "magnetic_order": "none"}, "notes_on_the_results": {"notes": ["The remaining notes are on the crystal's structure and ground state.", "In r²SCAN+rVV10, a gap as narrow as this crystal's is often half the real one, or less."]}, "run_times": {"this_property": ["Our DFT code, r²SCAN+rVV10 single point with Bader charges (7 atoms, 196 k-points): 18 s on 4 vCPUs (AMD EPYC)."]}}